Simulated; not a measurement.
{"formula": "PrFe4P12", "space_group": "R-3", "property": "relaxed structure and ground state", "method": {"name": "PBE+U (U = 3.5 eV on Fe)", "program": "our DFT code", "in_general": "The crystal is relaxed with density functional theory in our DFT code, a plane-wave PAW code, using PBE+U, with spin. That is PBE, a GGA functional, with Dudarev's U of 2.4 eV on V, 2.8 eV on Cr, 3.9 eV on Mn, 3.5 eV on Fe, 3.32 eV on Co, 6.2 eV on Ni, 4.38 eV on Mo and 6.2 eV on W. DFT starts from a learned potential's guess (PET-MAD or PET-OMat) where that lies near the starting structure, and from the starting structure too where the guess goes far. A few collinear magnetic orders are tried wherever a moment survives, and the relaxation keeps the starting symmetry unless such an order, or an order of the orbitals, lowers it. All this is at 0 K, for perfectly ordered crystals, without zero-point energy, spin–orbit coupling or long-range dispersion forces. Each U acts on the metal's d orbitals, made orthogonal to its neighbours' orbitals. The values are those that Wang et al. use (2021, Sci. Rep. 11, 15496), but we refitted V's, Cr's and Fe's to measured enthalpies, since theirs act on other orbitals and are too strong on these. With a U the d electrons can settle in several states, so our DFT code searches for the lowest within the cell. Where its orbitals have less symmetry than the crystal, the atoms are free to follow.", "caveats": ["Holding 4f in the core leaves false steps in formation energy. Beyond La's own error against measurement, our sesquioxides in plain PBE are bound too weakly by 0.5 eV for each Pr, 0.3 for Nd and 0.2 for Sm or Lu, while Gd to Tm lie within 0.1.", "The steps are smaller in halides and alloys. The energy above competing phases mostly cancels these steps. A frozen 4f shell overstates the lanthanides' contraction. In our r²SCAN tests against measured cells, insulators' volumes were typically 2% too large with Pr or Nd and 1 to 2% too small with Dy to Tm, against 0.5% too large with Y, La or Lu.", "The U was chosen for oxides and halides, and favours moments. In our tests of r²SCAN+U the alloy FeAl, which has no magnetic order, got 2.7 μB on Fe.", "Our PAW files hold the 4f electrons of Pr in the core, as those of a trivalent ion, so its 4f moments and levels are left out unless a method treats that shell by name."]}, "notes": ["Pr is calculated as trivalent, with its 4f electrons held in the core, so their moment and levels are left out. Its PAW file is pslibrary's, regenerated by Quantum ESPRESSO 7.5's atomic code with an added f projector that was set by agreement with VASP.", "The U was chosen for oxides and halides, and favours moments. In our tests of r²SCAN+U the alloy FeAl, which has no magnetic order, got 2.7 μB on Fe."], "caution": "Some of these results are doubtful; see the notes after them.", "values": {"volume_Å3_per_atom": 14.26, "density_g_per_cm3": 5.04, "band_gap_eV": 0.0, "magnetic_order_without_4f_moments": "antiferromagnetic", "net_spin_moment_without_4f_moments_μB_per_formula_unit": 0.0, "largest_atomic_spin_moment_without_4f_moments_μB": 1.11}, "structure": {"cell": {"a": 11.115, "c": 6.795}, "sites": [["Pr", "3a", 0, 0, 0], ["Fe", "3b", 0, 0, 0.5], ["Fe", "9d", 0.5, 0, 0.5], ["P", "18f", 0.0183, 0.1885, 0.3336], ["P", "18f", 0.0489, 0.599, 0.8015]], "relaxed_in": "PBE+U (U = 3.5 eV on Fe)", "starting_structure": "a measured one from the Crystallography Open Database", "before_relaxation": {"space_group": "Im-3", "cell": {"a": 7.813}, "sites": [["Pr", "2a", 0, 0, 0], ["Fe", "8c", 0.25, 0.25, 0.25], ["P", "24g", 0, 0.1508, 0.3521]]}}, "measured": ["Measured at an unlisted temperature, in space group Im-3: a = 7.813 Å (Journal of Alloys and Compounds 323, 516, 2001; COD 1526596). The relaxed volume is 1.6% larger. The relaxed crystal is less symmetric than the measured one: its cell's shape differs by strains of up to 0.1%, and its atoms are displaced by up to 0.04 Å."], "notes_on_the_results": {"notes": ["Relaxed PrFe₄P₁₂: space group R-3, which is within 0.1 Å of space group Im-3, 17 atoms in the primitive cell, 14.26 Å³ per atom, 5.04 g/cm³", "The crystal began in space group Im-3 with 17 atoms in the primitive cell, and lost some of that symmetry.", "Neighbours: Pr has 12 P (6 at 3.00 and 6 at 3.02 Å) and 8 Fe at 3.40 Å [distorted PrP₁₂ icosahedron]. Fe1 has 6 P at 2.30 Å and 2 Pr at 3.40 Å [FeP₆ octahedron, angles 82 to 98°]. Fe2 has 6 P (2 at 2.25, 2 at 2.26 and 2 at 2.27 Å) and 2 Pr at 3.40 Å [FeP₆ octahedron, angles 82 to 98°]. P1 has 2 Fe at 2.25 and 2.30 Å, 2 P at 2.30 and 2.34 Å and 1 Pr at 3.02 Å. P2 has 2 Fe at 2.26 and 2.27 Å, 2 P at 2.30 and 2.34 Å and 1 Pr at 3.00 Å. The shortest Fe–Fe distance is 3.93 Å.", "Formation energy: not given, since in PBE+U it is measured from an energy of Fe fitted to oxides and halides, which may not hold here. In our tests in r²SCAN+U such fitted energies put FeS₂, MoS₂, VN, WC and NiAl 0.3 to 0.6 eV per atom above their measured enthalpies.", "Energy above competing phases: not given, for the same reason.", "Holding 4f in the core leaves false steps in formation energy. Beyond La's own error against measurement, our sesquioxides in plain PBE are bound too weakly by 0.5 eV for each Pr, 0.3 for Nd and 0.2 for Sm or Lu, while Gd to Tm lie within 0.1. The steps are smaller in halides and alloys. The energy above competing phases mostly cancels these steps. A frozen 4f shell overstates the lanthanides' contraction. In our r²SCAN tests against measured cells, insulators' volumes were typically 2% too large with Pr or Nd and 1 to 2% too small with Dy to Tm, against 0.5% too large with Y, La or Lu.", "Magnetism: antiferromagnetic, with no net moment. Spins are opposed in half of the Fe1–Fe1 pairs at 6.80 Å and in 2/3 at 7.86 Å. The spins form alternating (2 −1 0) layers, 5.6 Å apart. The moments within atomic spheres, whose radii are about 0.4 of each atom's shortest bond and so grow with it, are Fe2 ±0.04 and 0.00; Fe1 ±1.11 μB. Pr's 4f moment is left out, since its 4f electrons are held in the core.", "This is the lowest state found from ten collinear starts. On the structure relaxed from parallel spins, rougher runs with fewer k-points give the states these energies in meV per magnetic atom, by the share of Fe–Fe pairs that are opposed: this order (half at 6.80 Å), −91; parallel (0.8 μB on only half of the Fe), 0; all at 3.93 Å and all at 6.80 Å (0.8 μB on only half of the Fe), +49; no moments, +51. With each relaxed and with the full k-points, this state lies 117 meV per magnetic atom below parallel spins. The atoms that count as magnetic here are 1/4 of the Fe.", "Occupations of the d shells' natural orbitals, out of 1 for each spin, with U = 3.5 eV on Fe: Fe2, 0.88 × 2, 0.79, 0.52 × 2 in both spins; Fe1, majority 0.93 × 2, 0.92, 0.66, 0.65 and minority 0.89 × 2, 0.50, 0.49, 0.11.", "These electrons may settle in several states, and this is the lowest that a search found in this cell. Their orbitals have less symmetry than the starting structure, and the atoms were free to follow.", "Band gap (PBE+U): none, so it is a metal. The density of states at the Fermi level, averaged over about 0.1 eV, is 0.08 per eV per atom."], "on_the_method": {"caveats": ["Formation energy: not given, since in PBE+U it is measured from an energy of Fe fitted to oxides and halides, which may not hold here. In our tests in r²SCAN+U such fitted energies put FeS₂, MoS₂, VN, WC and NiAl 0.3 to 0.6 eV per atom above their measured enthalpies."]}}, "run_times": {"this_calculation": ["Our DFT code, PBE+U single point, 16 runs: from 10 s (17 atoms, 6×6×6 k-mesh, light settings) to 4.4 min (34 atoms, 12 k-points, spin-polarised, light settings) on 4 vCPUs, summing to 20 min.", "Our DFT code, PBE+U single point, 27 runs (spin-polarised): from 20 s (17 atoms, 150 k-points, light settings) to 55 min (34 atoms, 224 k-points) on 16 vCPUs, summing to 1.7 h.", "Our DFT code, PBE+U relaxation, 7 runs: from 11 s (17 atoms, 6×6×6 k-mesh, 5 steps) to 13 min (34 atoms, 90 k-points, spin-polarised, 6 steps) on 16 vCPUs, summing to 41 min.", "Our DFT code, PBE+U search for the lowest filling of the orbitals (34 atoms, 8 k-points, spin-polarised, light settings): 47 s on 4 vCPUs (AMD EPYC).", "Our DFT code, PBE+U single point with band energies (34 atoms, 224 k-points, bands at 244 k-points, spin-polarised): 6.1 min on 16 vCPUs (Intel Xeon).", "Together these used 41 vCPU-hours."]}}